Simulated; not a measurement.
{"formula": "PaNbMoO6", "space_group": "P-31c", "property": "Bader charges", "method": {"name": "r²SCAN+U (U = 2.7 eV on Mo), with Bader's analysis of the density", "program": "our DFT code", "known_error": "In our tests on over 100 crystals, our DFT code's and VASP's mean charges of an element differed by 0.01 e in the median, and by about 0.3 e at most, in perchlorates, where our DFT code's match a calculation with all the electrons."}, "notes": ["A Bader charge is not an oxidation state: in a salt it's usually smaller, and in an alloy it also counts how the atoms share the space.", "Our own script averages the atoms' charges, and gives any maximum of the density on a bond between two like atoms of a non-metal or metalloid to those atoms.", "The values leave out spin–orbit coupling.", "The remaining notes are on the crystal's structure and ground state.", "Few compounds of Pa have been made, so a missing competing phase is likelier than usual.", "The gap in r²SCAN+U may be too narrow, but a U on Mo or W can also open a gap in a crystal that is really a metal.", "r²SCAN+U can choose the wrong magnetic order, or give one to a crystal that really has none."], "caution": "The crystal's structure or ground state is in some doubt; see the notes after the results.", "structure": {"cell": {"a": 5.512, "c": 8.844}, "sites": [["Pa", "2c", "1/3", "2/3", 0.25], ["Nb", "2d", "2/3", "1/3", 0.25], ["Mo", "2b", 0, 0, 0], ["O", "12i", 0.0225, 0.3467, 0.6286]], "relaxed_in": "r²SCAN+U (U = 2.7 eV on Mo)", "starting_structure": "a calculated one from the Alexandria database"}, "values": {"mean_charges_e": {"Pa": 2.86, "Nb": 2.55, "Mo": 2.04, "O": -1.24}, "mean_basin_volumes_Å3": {"Pa": 16.1, "Nb": 10.1, "Mo": 13.3, "O": 12.8}}, "ground_state": {"method": "r²SCAN+U", "program": "our DFT code", "energy_above_hull_meV_per_atom": 181, "magnetic_order": "antiferromagnetic"}, "notes_on_the_results": {"notes": ["The remaining notes are on the crystal's structure and ground state.", "The lowest calculated mixture of competing phases rests on the fitted energy of Mo, with which that metal's compounds are usually off by 0.1 eV for each of its atoms, and seldom by over 0.3. Alloys and other metal-rich compounds of Mo are left out in r²SCAN+U, and one of them might lower the mixture.", "In its magnetic order, a distortion strains the crystal by up to 1.0% and shifts atoms by up to 0.06 Å, which is averaged out in the structure that is given.", "The ground state's band edges weren't searched for again with spin–orbit coupling, so its gap with that may be too wide."]}, "run_times": {"this_property": ["Our DFT code, r²SCAN+U single point with Bader charges (36 atoms, 300 k-points, spin-polarised): 7.1 min on 16 vCPUs (Intel Xeon)."]}}